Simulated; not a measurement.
{"formula": "C8H4F4N2O4", "space_group": "C2/c", "property": "orbital make-up of the electronic states", "method": {"name": "r²SCAN+rVV10, with Löwdin's projections of the states", "program": "our DFT code", "known_error": "In our tests on 61 crystals, our DFT code and VASP agreed within 0.05 eV on a centre and 1 point on a share nine times in ten, but another choice of orbitals often changes a share by 10 to 60% of itself, and typically moves a centre by 0.1 eV, or by 0.3 for an early metal's d and 0.7 for a metal's p."}, "notes": ["Our DFT code projects the states on free atoms' orbitals, made orthogonal by Löwdin's method, and our own script averages over energy, so counts and shares are approximate.", "A shell's centre is the mean energy of the middle 80% of its filled states, over all its element's atoms, and its marks are the means around their 10% and 90% points. Its count includes its share of the bonds, so a formally empty shell has one too.", "Energies are from the valence-band top, and states are counted down to −12 eV. A shell may have gaps between its marks, so its centre is a mean and needn't be a level. Weight in a distant band can pull a mark far out, and the centre too.", "The shares of the highest filled and the lowest empty state are means over any states that are degenerate with them. Those within 0.3 eV can differ, since a flatter band nearby can outweigh that state.", "The rest of the states lies in shells that aren't named, such as most elements' outer s, or in no orbital, as between the atoms.", "The remaining notes are on the crystal's structure and ground state.", "In a crystal of molecules, the gap in r²SCAN+rVV10 was typically 35 to 45% narrower than by G₀W₀ in our tests."], "caution": "Some of these results are doubtful; see the notes after them.", "values": {"filled_shells": {"C 2p": {"electrons_per_atom": 2.5, "centre_eV": -5.73, "lower_mark_eV": -10.1, "upper_mark_eV": -0.9}, "H 1s": {"electrons_per_atom": 0.6, "centre_eV": -6.0, "lower_mark_eV": -9.8, "upper_mark_eV": -3.9}, "O 2p": {"electrons_per_atom": 4.4, "centre_eV": -3.76, "lower_mark_eV": -8.5, "upper_mark_eV": -1.4}, "N 2p": {"electrons_per_atom": 1.9, "centre_eV": -8.0, "lower_mark_eV": -9.2, "upper_mark_eV": -6.4}, "F 2p": {"electrons_per_atom": 5.2, "centre_eV": -6.04, "lower_mark_eV": -9.3, "upper_mark_eV": -3.3}}, "shares_within_0.3_eV_of_the_valence_band_top_percent": {"C 2p": 71, "F 2p": 25, "O 2p": 2, "the rest": 2}, "shares_within_0.3_eV_of_the_conduction_band_bottom_percent": {"O 2p": 52, "N 2p": 39, "H 1s": 4, "C 2p": 1, "the rest": 3}, "shares_of_the_highest_filled_state_percent": {"C 2p": 72, "F 2p": 25, "O 2p": 1, "the rest": 2}, "shares_of_the_lowest_empty_state_percent": {"O 2p": 53, "N 2p": 39, "H 1s": 6, "the rest": 3}}, "structure": {"cell": {"a": 17.554, "b": 6.97, "c": 8.366, "beta": 118.35}, "sites": [["C", "8f", 0.0117, 0.1846, 0.4599], ["C", "8f", 0.0703, 0.1315, 0.0699], ["C", "8f", 0.0799, 0.0562, 0.5267], ["C", "8f", 0.1444, 0.267, 0.1426], ["H", "8f", 0.1348, 0.3905, 0.2112], ["H", "8f", 0.2054, 0.1977, 0.234], ["O", "8f", 0.1092, 0.3157, 0.8354], ["O", "8f", 0.2223, 0.4582, 0.0427], ["N", "8f", 0.1594, 0.3534, 0.9931], ["F", "8f", 0.027, 0.3638, 0.4265], ["F", "8f", 0.1565, 0.1164, 0.5491]], "relaxed_in": "r²SCAN+rVV10", "starting_structure": "a measured one from the Crystallography Open Database"}, "ground_state": {"method": "r²SCAN+rVV10", "program": "our DFT code", "energy_above_hull_meV_per_atom": 535, "magnetic_order": "none"}, "notes_on_the_results": {"notes": ["What a shell has below the lowest energy that is counted, as in the 2s bands of N, O and F, is left out, so its count can be short. That limit may run through a band here, so the marks and centres of C 2p may depend on it.", "The remaining notes are on the crystal's structure and ground state.", "Its volume ends 7% smaller than in the measured structure from which it began. The calculation leaves out thermal and zero-point expansion."]}, "run_times": {"this_property": ["Our DFT code, r²SCAN+rVV10 single point with density of states (44 atoms, 4×4×4 k-mesh, 648-point k-mesh for the density of states): 1.8 min on 16 vCPUs (Intel Xeon)."]}}